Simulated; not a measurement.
{"formula": "ScPO4", "space_group": "I4_1/amd", "property": "point defect", "of": {"defect": "Zr on Sc's site"}, "method": {"name": "r²SCAN supercell at one k-point, searched from several starting structures in PBEsol, relaxed in VASP, given its energies by single points in our DFT code, corrected for its size, and set against HSE06's band edges", "program": "VASP 6.6.1 for the supercells' structures, with our DFT code for their energies, our DFT code for the band edges and the permittivity, and pydefect 0.10.1 for the correction", "known_error": "Twenty donors' levels were 0.15 eV from measured ones on average, but the seven deeper than 0.1 eV were 0.4 off and the worst 1.4; formation energies were 0.5 eV off for Schottky and Frenkel pairs, nearly all in halides, and a like calculation of neutral oxygen vacancies was 0.8 eV off. All those tests but the oxygen vacancies' had VASP's energies for the supercells, and not our DFT code's. The cells weren't relaxed again in our DFT code, which would usually change the energies only slightly. A capture's relaxation and emission peak are more sensitive to that."}, "notes": ["Charges from +1 to −1 were calculated, in a supercell of 96 atoms whose images lie 11.0 Å apart. There, at one mean-value k-point, away from Γ, VASP relaxed ten defect structures with PBEsol, and then, with r²SCAN, the best at each charge that the defect held. A relaxation stops, often at its first step in the second functional, once it is predicted to gain under 4 meV more in the first or 8 meV in the second, and that gain is counted. One that runs out of steps may have up to 50 meV left. The size correction (after Kumagai and Oba) uses a static permittivity of 10.2 to 12.7 by axis.", "The remaining notes are on the crystal's structure and ground state.", "The gap in r²SCAN is typically 20 to 30% too narrow, by our tests."], "caution": "Some of these results are doubtful; see the notes after them.", "structure": {"origin_choice": 2, "cell": {"a": 6.591, "c": 5.793}, "sites": [["Sc", "4a", 0, 0.75, 0.125], ["P", "4b", 0, 0.25, 0.375], ["O", "16h", 0, 0.0698, 0.2065]], "relaxed_in": "r²SCAN", "starting_structure": "a measured one from the Crystallography Open Database"}, "values": {"host_band_gap_eV": 6.7, "stable_charges": [1, 0], "further_charges_may_be_stable": true, "transition_levels": [{"charges": "+1/0", "above_valence_band_eV": 5.55, "below_conduction_band_eV": 1.14}], "formation_energy_with_fermi_level_at_valence_band_top_eV": {"+1": -3.93, "0": 1.62}, "formation_energy_with_fermi_level_in_mid_gap_eV": -0.58, "growth_for_these_energies": {"favours_the_defect": "most", "chemical_potentials_from_elements_at_0_K_eV": {"Zr": -4.14, "Sc": -4.82}, "in_equilibrium_with": ["elemental P", "solid ZrO₂ from the Materials Project", "solid Zr₂O(PO₄)₂ from the Materials Project"]}, "unpaired_electrons": {"+1": 0, "0": 1}, "capture_of_a_carrier": {"charge_before": 0, "captures": "hole", "zero_phonon_line_eV": 5.55, "relaxation_energy_eV": 0.66, "mean_phonon_energy_meV": 103, "huang_rhys_factor": null, "classical_barrier_to_nonradiative_capture_eV": null, "emission_peak_if_radiative_eV": 4.89, "emission_width_at_300_K_eV": 0.63}}, "ground_state": {"method": "r²SCAN", "program": "our DFT code", "energy_above_hull_meV_per_atom": 0, "magnetic_order": "none"}, "notes_on_the_results": {"notes": ["Aligned by the mean electrostatic potential, HSE06's valence-band top lies 0.81 eV below r²SCAN's, and its conduction-band bottom 0.65 eV above r²SCAN's, whose gap is 5.24 eV with the supercell's settings. Unless it is said below, a deep level stays put while those edges move, so its depth changes by that edge's shift.", "The formation energies and levels are from single points in our DFT code with r²SCAN, at the same k-point, on the structures that VASP relaxed: the perfect cell's and the defect's at charges of +1, 0 and −1. The elements' energies are our DFT code's too, as the chemical potentials are. The structures, the spins, the orbitals that decide which states count and the relaxation that follows a capture are VASP's. So are r²SCAN's own gap and band edges above, and the energy by which the perfect crystal traps a carrier, which therefore compares only roughly with the energies here.", "At a charge of +1, it has 8 O at 2.15 to 2.24 Å, where Sc had 8 O at 2.16 to 2.26 Å. At a charge of 0, with one unpaired electron and 78% of the atoms' spin on one Zr, it has 8 O at 2.20 to 2.28 Å, where Sc had 8 O at 2.16 to 2.26 Å.", "At a charge of 0 the defect can capture a hole from the valence-band top, which frees 5.55 eV. The atoms then move, by 0.8 amu^½ Å in mass-weighted distance, and give 0.66 eV to phonons, so the emission peaks at 4.89 eV. Of that relaxation, 0.36 eV is the correction for the cell's size, mostly for the ions' polarisation beyond it. The motion and its forces are only those within the cell. By the forces that set off that motion, the phonons' mean energy is 103 meV. That makes the band 0.61 eV wide at half its height in the cold, and 0.63 eV at 300 K. The classical barrier to capture and the Huang–Rhys factor are too sensitive to the small forces that were left on the initial structure to be given. Any error in HSE06's gap passes into these energies. Stiff modes rule the phonons' mean energy, so a Huang–Rhys factor made from it would be a lower bound. This isn't the light of a transition within Zr's own d or f shells, which wasn't calculated. The hole is taken from its band's edge, though by this method it first traps itself in this crystal, by 0.40 eV, which would lower the zero-phonon line by as much. In our tests in GaN, this method's emission peaks were 0.15 to 0.9 eV too low.", "Where Zr has a partly filled d or f shell, its levels are less sure, since r²SCAN misplaces such a shell. At a charge of −1 the extra electrons spread widely from each of the search's usual starting structures that settled in PBEsol, whose conduction band lies too low. So four distorted starting structures were relaxed again at a k-point where that band lies 0.09 eV higher. None gave a settled structure with those electrons localised in the gap. A DX centre isn't ruled out.", "With the Fermi level at the valence-band top, the formation energy is 9.40 eV at a charge of −1. By these runs that charge is never stable, and in a larger cell the defect may not keep it.", "O₂ is taken as no richer than at 1000 K and 1 bar, and all else is at 0 K. With the Fermi level less than 3.93 eV above the valence-band top its energy is below zero, so it would form until it had pushed the Fermi level back.", "Only the nearest neighbours are listed, so longer bonds may be left out. HSE06 often makes so wide a gap too narrow, by a few tenths of an eV or, in the widest, by over 2 eV, so levels may lie further from one edge or both than is given, and one just inside the true gap may be missed. The edges' error also passes into the formation energies of charged states, and of those with a shallow or localised carrier."]}, "run_times": {"this_property": ["Our DFT code, r²SCAN single point, 5 runs: from 6 s (12 atoms, 72 k-points) to 78 s (96 atoms, 1 k-point, spin-polarised) on 4 vCPUs (Intel Xeon), summing to 3.1 min.", "Our DFT code, HSE06 single point with band energies (12 atoms, 45 k-points, bands at 3 k-points): 20 s on 16 vCPUs (AMD EPYC).", "Our DFT code, r²SCAN single point with band energies (12 atoms, 192 k-points, bands at 4 k-points): 6 s on 4 vCPUs (AMD EPYC).", "Our DFT code, r²SCAN DFPT Γ-point phonons, permittivity and Born charges with their ground state (12 atoms, 72 k-points, further k-points of its own for the field's response): 12 s on 16 vCPUs (Intel Xeon).", "pydefect, finite-size charge corrections, 12 runs: 3 to 4 s each on 4 vCPUs (AMD EPYC), summing to 39 s.", "Its runs, timed or not, include those on the perfect crystal, and any on an element, but not those behind its hull of competing phases."]}}